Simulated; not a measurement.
{"material": "amorphous SiO₂/largely crystalline HfO₂ with an oxide layer of 50% In and 50% U", "family": "dipole layers between amorphous silica and largely crystalline hafnia", "design": {"dopant": "U", "codopant": "In", "share": 50}, "added_cations_1e14_per_cm2": {"In": 3.63, "U": 3.63}, "method": "Learned potentials made this structure. NEP89 quenched the two films, and PET-MAD relaxed them, and then, with every mass set to 25 u, melted the middle of the stack at 5000 K, held it at 3200 K for 4.5 ps, cooled it to 1400 K in 9 ps and then to 100 K, and relaxed it. r²SCAN at 500 eV (PAW, Γ point, dipole correction) then relaxed it for up to 12 steps, towards 0.12 eV/Å. Atoms tagged 0 stayed where the potentials put them, and those tagged 2 moved as one body. The undoped stacks' and crystalline oxides' values were calculated beforehand in the DFT code, with the same PAW files. A threshold shift is the vacuum step of a blank, which is the same stack with a layer of HfO₂, less this stack's.", "check_against_measurements": "This method missed its check: for six elements, differences between mean shifts were 0.32 V off, where 0.25 was allowed and predicting no change gives 0.44. That supports a large change's direction, and not its size. The other quantities are unchecked. No measured shift was compared for In. No measured shift was compared for U.", "limits": "There is no silicon channel, gate metal or fixed charge, and the layer was put at the interface by hand. The potentials have no explicit long-range electrostatics. PET-MAD's energies favour large dipoles more than r²SCAN's do, so it probably exaggerates differences between layers. The slab's free faces can set its gap. The melt's height is fixed by an assumed volume for each oxide, which the added thickness mostly repeats.", "note": "This is one small glass. Its step scatters from glass to glass by 0.6 to 1.2 V, depending on the layer, so only the mean of many is a prediction. A state's shares are as the DFT code divides it among the atoms, and another division would give other shares.", "zero_of_the_shifts": "The blank only adds HfO₂ to HfO₂, which should shift nothing, yet its vacuum step lies 0.26 ± 0.05 V from that of the stack with no layer, for an unknown cause. So the zero of these shifts is unsure by about that much, and those from the blank were mostly more negative than the measured ones. This layer's mean shift is negative from the blank and positive from the stack with no layer, so the calculation doesn't show which way it moves a threshold.", "threshold_shift_of_all_cells_V": {"mean": -0.14, "standard_error": 0.062, "cells": 125, "mean_from_the_stack_with_no_layer": 0.115}, "r2SCAN": {"vacuum_step_hafnia_less_silica_eV": -1.721, "slab_gap_eV": 1.868, "highest_filled_state_shares": {"O": 0.94, "Si": 0.0, "Hf": 0.04, "In": 0.0, "U": 0.01}, "lowest_empty_state_shares": {"O": 0.09, "Si": 0.0, "Hf": 0.0, "In": 0.0, "U": 0.9}, "threshold_shift_V": -0.141, "largest_force_left_eV_per_angstrom": 0.113, "dopants": {"In": {"effective_coordination_number": 4.19, "oxygen_bond_angstrom": 2.055, "share_of_its_oxygens_on_Si": 0.5, "share_of_its_oxygens_on_Hf": 0.38}, "U": {"effective_coordination_number": 4.23, "oxygen_bond_angstrom": 1.998, "share_of_its_oxygens_on_Si": 0.29, "share_of_its_oxygens_on_Hf": 0.18}}, "Si_O_Si_bridges": 39, "oxygens_on_one_Si": 19, "O_O_bonds": 0}, "structure_from_the_learned_potentials": {"cell_angstrom": [10.5, 10.5, 30.0], "elements": "O O O O Si O Si O O O O O Si O O Si Si Si O Si Si O O O Si O Si O O Si O O O Si O O O O O Si Si O O Si O O O O O Si Si O O O O O O Si Si O Si O O O Si Si O O Si O O Si O Hf Hf O O O O O O O O O O O O Hf O O Hf Hf O O O Hf Hf O O Hf O Hf Hf O Hf Hf Hf Hf O O Hf O Hf O O O O O O O O O O Hf O O O O Hf Hf Hf Hf O O O O Hf O Hf O O Hf O O O O In O O O In O U O O In O U U O In O U O O O O O O O", "tags": "01001111001000010100011011110001001000001110110010001011111100011010110121211222221112211222122211121112112111222212111121112122211212222221211111111111111111111111111111", "positions_angstrom": [[7.958, 3.794, 7.817], [6.225, 8.589, 10.169], [5.118, 6.359, 5.517], [9.864, 5.05, 6.266], [2.964, 9.561, 9.782], [0.896, 2.744, 9.988], [3.291, 4.414, 11.177], [1.389, 0.855, 16.924], [9.252, 0.925, 7.968], [0.346, 1.408, 5.835], [4.141, 5.775, 11.464], [6.62, 9.999, 7.831], [1.799, 3.466, 8.779], [5.679, 4.941, 7.605], [5.818, 0.955, 5.658], [6.023, 4.093, 19.372], [1.825, 1.175, 6.513], [7.241, 8.126, 11.335], [1.164, 7.209, 6.724], [4.845, 2.131, 6.208], [5.746, 4.946, 5.973], [6.288, 3.489, 9.913], [8.22, 1.502, 12.869], [1.703, 10.051, 6.518], [7.926, 3.047, 13.438], [3.06, 1.128, 14.285], [9.343, 7.371, 15.227], [4.58, 1.151, 16.449], [5.318, 7.782, 7.846], [0.31, 5.913, 7.298], [3.46, 8.271, 6.172], [6.662, 5.626, 15.778], [8.858, 8.914, 8.997], [5.643, 9.071, 8.78], [7.697, 9.521, 12.072], [2.117, 8.838, 8.597], [7.311, 4.863, 5.508], [4.976, 3.59, 5.456], [1.847, 2.175, 7.801], [2.095, 8.552, 6.998], [9.532, 7.542, 9.61], [5.16, 9.425, 19.023], [7.993, 0.737, 10.187], [9.296, 1.217, 6.339], [6.319, 7.298, 12.347], [3.075, 4.069, 9.578], [4.357, 10.012, 9.098], [9.771, 6.56, 8.323], [8.376, 7.148, 10.717], [6.4, 3.652, 8.289], [5.002, 7.804, 6.246], [8.697, 2.614, 5.762], [9.176, 3.994, 13.142], [8.28, 0.032, 5.789], [10.45, 0.181, 10.171], [5.995, 1.268, 11.564], [6.648, 3.574, 12.568], [9.112, 0.017, 9.281], [7.48, 0.605, 11.721], [3.197, 8.481, 10.94], [6.719, 10.214, 6.193], [3.318, 1.574, 5.935], [5.481, 2.404, 7.718], [0.921, 1.532, 12.282], [1.04, 1.256, 10.685], [8.514, 4.124, 6.32], [2.414, 0.482, 10.342], [6.064, 8.851, 5.569], [5.789, 2.884, 11.368], [4.962, 0.669, 20.96], [1.253, 4.799, 8.03], [6.316, 7.172, 15.698], [6.379, 2.408, 22.72], [8.914, 9.417, 20.383], [7.844, 2.406, 24.113], [6.563, 3.837, 17.758], [10.13, 4.173, 20.765], [1.126, 5.909, 22.723], [1.127, 9.413, 22.72], [1.129, 2.412, 22.73], [9.102, 9.422, 22.522], [3.89, 7.662, 24.479], [5.323, 5.651, 19.093], [6.4, 10.219, 15.132], [2.595, 0.743, 20.217], [6.696, 4.154, 24.542], [3.854, 9.423, 22.523], [3.693, 9.403, 20.399], [9.494, 0.672, 15.552], [3.889, 4.16, 24.489], [5.266, 7.657, 23.013], [7.849, 5.905, 24.111], [2.828, 9.386, 15.612], [1.452, 7.661, 24.532], [9.105, 2.409, 22.53], [5.26, 0.659, 23.012], [1.065, 0.346, 18.875], [5.092, 7.564, 14.713], [10.24, 7.692, 20.932], [0.01, 0.662, 23.015], [2.35, 9.198, 18.819], [1.07, 4.468, 18.988], [6.266, 7.616, 19.038], [6.702, 7.656, 24.538], [1.143, 7.649, 19.404], [3.659, 2.404, 20.536], [7.849, 9.41, 24.109], [0.186, 2.481, 16.842], [5.007, 7.612, 20.78], [10.334, 0.587, 20.794], [2.599, 5.909, 24.109], [6.376, 9.408, 22.723], [2.597, 2.41, 24.117], [9.136, 4.16, 24.486], [2.566, 4.104, 20.393], [1.445, 0.659, 24.541], [0.792, 2.413, 19.181], [5.127, 2.6, 19.144], [2.397, 6.104, 18.86], [7.718, 7.694, 20.566], [9.136, 0.658, 24.487], [10.016, 8.63, 16.085], [1.443, 3.927, 17.162], [3.717, 5.914, 20.424], [6.693, 0.659, 24.538], [10.31, 9.189, 18.877], [3.887, 0.662, 24.485], [1.448, 4.163, 24.544], [0.014, 7.662, 23.01], [9.298, 2.338, 20.011], [8.82, 5.894, 20.334], [0.013, 4.158, 23.018], [4.35, 9.425, 13.22], [9.103, 5.911, 22.526], [9.141, 7.663, 24.479], [3.856, 5.906, 22.526], [2.598, 9.413, 24.107], [3.854, 2.414, 22.531], [5.261, 4.155, 23.017], [7.543, 4.086, 20.117], [6.378, 5.904, 22.727], [8.14, 4.995, 17.014], [0.688, 2.54, 14.849], [0.632, 9.57, 13.489], [7.793, 6.254, 18.491], [5.062, 4.168, 20.921], [6.174, 0.712, 19.188], [2.459, 7.25, 13.258], [7.772, 7.942, 15.402], [9.346, 3.617, 18.012], [0.579, 3.488, 12.957], [10.325, 6.083, 18.987], [4.261, 7.559, 12.561], [9.721, 7.184, 13.704], [7.616, 3.074, 15.064], [6.113, 2.433, 16.285], [2.515, 7.665, 20.866], [8.607, 10.036, 16.818], [1.35, 0.489, 14.481], [5.79, 7.888, 17.06], [0.651, 7.701, 12.415], [0.386, 7.657, 10.452], [4.614, 9.839, 15.394], [7.89, 0.783, 20.313], [7.166, 0.941, 17.357], [4.23, 3.172, 11.654], [9.533, 5.992, 16.032], [9.594, 1.033, 18.193], [1.927, 4.594, 12.014], [7.79, 9.152, 18.475]]}, "structure_after_r2SCAN": {"cell_angstrom": [10.5, 10.5, 30.0], "elements": "O O O O Si O Si O O O O O Si O O Si Si Si O Si Si O O O Si O Si O O Si O O O Si O O O O O Si Si O O Si O O O O O Si Si O O O O O O Si Si O Si O O O Si Si O O Si O O Si O Hf Hf O O O O O O O O O O O O Hf O O Hf Hf O O O Hf Hf O O Hf O Hf Hf O Hf Hf Hf Hf O O Hf O Hf O O O O O O O O O O Hf O O O O Hf Hf Hf Hf O O O O Hf O Hf O O Hf O O O O In O O O In O U O O In O U U O In O U O O O O O O O", "tags": "01001111001000010100011011110001001000001110110010001011111100011010110121211222221112211222122211121112112111222212111121112122211212222221211111111111111111111111111111", "positions_angstrom": [[7.958, 3.794, 7.817], [6.192, 8.553, 10.182], [5.118, 6.359, 5.517], [9.864, 5.05, 6.266], [2.953, 9.585, 9.76], [0.874, 2.76, 9.986], [3.325, 4.397, 11.123], [1.414, 0.649, 16.703], [9.252, 0.925, 7.968], [0.346, 1.408, 5.835], [4.167, 5.781, 11.261], [6.62, 9.999, 7.831], [1.799, 3.466, 8.779], [5.679, 4.941, 7.605], [5.818, 0.955, 5.658], [6.038, 3.861, 19.163], [1.825, 1.175, 6.513], [7.268, 8.084, 11.307], [1.164, 7.209, 6.724], [4.845, 2.131, 6.208], [5.746, 4.946, 5.973], [6.291, 3.479, 9.916], [8.258, 1.45, 12.797], [1.703, 10.051, 6.518], [7.995, 2.984, 13.37], [3.158, 0.973, 14.232], [9.322, 7.133, 14.988], [4.633, 0.91, 16.408], [5.318, 7.782, 7.846], [0.31, 5.913, 7.298], [3.46, 8.271, 6.172], [6.613, 5.378, 15.553], [8.858, 8.914, 8.997], [5.643, 9.071, 8.78], [7.697, 9.484, 12.038], [2.117, 8.838, 8.597], [7.311, 4.863, 5.508], [4.976, 3.59, 5.456], [1.847, 2.175, 7.801], [2.095, 8.552, 6.998], [9.542, 7.541, 9.59], [5.18, 9.182, 18.769], [7.956, 0.708, 10.148], [9.296, 1.217, 6.339], [6.377, 7.215, 12.313], [3.108, 4.004, 9.546], [4.357, 10.012, 9.098], [9.771, 6.56, 8.323], [8.386, 7.114, 10.667], [6.4, 3.652, 8.289], [5.002, 7.804, 6.246], [8.697, 2.614, 5.762], [9.234, 3.936, 13.06], [8.28, 0.032, 5.789], [10.432, 0.183, 10.171], [5.987, 1.244, 11.557], [6.682, 3.524, 12.573], [9.106, 0.011, 9.267], [7.467, 0.562, 11.681], [3.114, 8.551, 10.977], [6.719, 10.214, 6.193], [3.318, 1.574, 5.935], [5.481, 2.404, 7.718], [1.02, 1.475, 12.24], [1.042, 1.252, 10.631], [8.514, 4.124, 6.32], [2.418, 0.534, 10.23], [6.064, 8.851, 5.569], [5.807, 2.864, 11.363], [4.98, 0.421, 20.706], [1.253, 4.799, 8.03], [6.294, 6.925, 15.468], [6.394, 2.159, 22.471], [8.938, 9.173, 20.145], [7.858, 2.156, 23.864], [6.561, 3.635, 17.553], [10.147, 3.936, 20.528], [1.141, 5.659, 22.474], [1.141, 9.164, 22.471], [1.144, 2.162, 22.48], [9.116, 9.172, 22.273], [3.905, 7.413, 24.23], [5.34, 5.418, 18.873], [6.434, 9.994, 15.061], [2.609, 0.503, 19.982], [6.711, 3.905, 24.293], [3.868, 9.173, 22.274], [3.711, 9.16, 20.151], [9.533, 0.443, 15.349], [3.903, 3.911, 24.24], [5.281, 7.407, 22.764], [7.863, 5.656, 23.862], [2.814, 9.205, 15.403], [1.466, 7.412, 24.283], [9.119, 2.16, 22.281], [5.275, 0.409, 22.763], [1.085, 0.102, 18.648], [5.028, 7.337, 14.537], [10.26, 7.448, 20.682], [0.025, 0.412, 22.766], [2.372, 8.961, 18.574], [1.091, 4.238, 18.779], [6.29, 7.364, 18.798], [6.716, 7.407, 24.289], [1.166, 7.406, 19.159], [3.672, 2.16, 20.297], [7.863, 9.161, 23.86], [0.167, 2.267, 16.675], [5.025, 7.378, 20.53], [10.354, 0.334, 20.553], [2.613, 5.659, 23.86], [6.39, 9.158, 22.474], [2.612, 2.16, 23.868], [9.151, 3.911, 24.237], [2.588, 3.857, 20.162], [1.459, 0.409, 24.292], [0.792, 2.172, 18.95], [5.156, 2.368, 18.924], [2.418, 5.86, 18.627], [7.736, 7.458, 20.314], [9.15, 0.409, 24.238], [9.977, 8.382, 15.88], [1.437, 3.709, 16.952], [3.732, 5.678, 20.182], [6.708, 0.409, 24.289], [10.319, 8.947, 18.632], [3.901, 0.412, 24.236], [1.462, 3.913, 24.295], [0.028, 7.412, 22.761], [9.307, 2.094, 19.812], [8.841, 5.652, 20.077], [0.027, 3.909, 22.769], [4.495, 9.363, 13.154], [9.118, 5.662, 22.277], [9.155, 7.413, 24.23], [3.87, 5.657, 22.277], [2.612, 9.164, 23.858], [3.868, 2.164, 22.282], [5.275, 3.906, 22.768], [7.553, 3.854, 19.908], [6.392, 5.655, 22.478], [8.133, 4.726, 16.74], [0.699, 2.351, 14.696], [0.73, 9.454, 13.268], [7.809, 6.005, 18.234], [5.074, 3.928, 20.682], [6.187, 0.477, 18.939], [2.568, 7.098, 13.217], [7.749, 7.674, 15.136], [9.325, 3.381, 17.812], [0.637, 3.43, 12.879], [10.342, 5.847, 18.74], [4.316, 7.503, 12.43], [9.754, 7.025, 13.474], [7.733, 2.95, 15.017], [6.118, 2.234, 16.105], [2.532, 7.426, 20.622], [8.61, 9.822, 16.596], [1.422, 0.333, 14.332], [5.791, 7.657, 16.827], [0.796, 7.533, 12.316], [0.414, 7.649, 10.387], [4.636, 9.626, 15.313], [7.906, 0.536, 20.073], [7.249, 0.791, 17.154], [4.258, 3.191, 11.681], [9.523, 5.744, 15.767], [9.624, 0.777, 17.968], [1.963, 4.599, 11.964], [7.795, 8.933, 18.222]]}, "run_times": ["melt and quench of 2 cells with the learned potential PET-MAD, 64 runs (170 atoms): 2,720 to 5,560 s each on 4 vCPUs (AMD EPYC, Intel Xeon).", "r²SCAN relaxation, 128 runs (170 atoms): 458 to 3,159 s each on 16 vCPUs (AMD EPYC, Intel Xeon).", "HSE06 single point, 4 runs (170 atoms): 828 to 1,350 s each on 16 vCPUs (AMD EPYC, Intel Xeon)."]}